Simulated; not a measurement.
{"formula": "Y6Al2SiS14", "space_group": "P3", "property": "relaxed structure and formation energy", "method": {"name": "r²SCAN", "program": "dft", "known_error": "On compounds other than oxides and halides in our tests, it missed measured formation enthalpies by 0.06 eV per atom and volumes by 1.6% on average. Its competing phases and elements may have used any of our builds. Put on one zero, their energies agreed within 0.13 meV per atom in nine of ten, but about one magnetic run in fifty ended in another state."}, "notes": ["A learned potential took the relaxation's first steps, and DFT finished it. No distortion of lower symmetry was looked for, except any that an order of spins or orbitals brings, so the crystal may be unstable against one.", "The hull is built from a list of measured and predicted phases of these elements, in the same method. Most of those were relaxed by a learned potential and then loosely by DFT, which in a few left the potential's cell as it was.", "In our tests the cohesive energies of 22 transition metals missed by 0.4 eV per atom on average, and a compound carries its elements' errors in proportion.", "A label such as Y1 counts that element's sites, in the structure's order.", "Our list of phases has no other structure of this formula, so none was compared.", "The relaxed crystal is itself among the listed phases, one from the Materials Project.", "The gap in r²SCAN is typically 20 to 30% too narrow, by our tests."], "structure": {"cell": {"a": 9.699, "c": 5.924}, "sites": [["Y", "3d", 0.1132, 0.2986, 0], ["Y", "3d", 0.4729, 0.4383, 0.513], ["Al", "1a", 0, 0, 0.5845], ["Al", "1b", "1/3", "2/3", 0.6898], ["Si", "1c", "2/3", "1/3", 0.0895], ["S", "1a", 0, 0, 0.2114], ["S", "1c", "2/3", "1/3", 0.7319], ["S", "3d", 0.0981, 0.5684, 0.9243], ["S", "3d", 0.1862, 0.4243, 0.4586], ["S", "3d", 0.2417, 0.146, 0.7403], ["S", "3d", 0.4373, 0.1893, 0.2344]], "relaxed_in": "r²SCAN", "before_relaxation": {"source": "a calculated one from the Materials Project", "space_group": "P3", "cell": {"a": 9.712, "c": 5.97}, "sites": [["Y", "3d", 0.1152, 0.2978, 0], ["Y", "3d", 0.4773, 0.4429, 0.5127], ["Al", "1a", 0, 0, 0.5862], ["Al", "1b", "1/3", "2/3", 0.689], ["Si", "1c", "2/3", "1/3", 0.0898], ["S", "1a", 0, 0, 0.2122], ["S", "1c", "2/3", "1/3", 0.7314], ["S", "3d", 0.0981, 0.5666, 0.9218], ["S", "3d", 0.1876, 0.4229, 0.4567], ["S", "3d", 0.2429, 0.1458, 0.7412], ["S", "3d", 0.4359, 0.1913, 0.2342]]}}, "values": {"formation_energy_eV_per_atom": -1.949, "energy_above_hull_meV_per_atom": 5, "cohesive_energy_eV_per_atom": 5.34, "band_gap_eV": 2.85, "gap_is_direct": false, "least_direct_gap_eV": 3.0, "density_g_per_cm3": 3.66, "volume_Å3_per_atom": 20.98, "magnetic_order": "none", "dimensions_of_bonding": 3, "is_polar": true, "nearest_neighbours_Å": {"Si–S": 2.12, "Al–S": 2.21, "Y–S": 2.69}, "neighbours": {"Y1": "8 S at 2.73 to 3.38 Å [1 more S at 4.03 Å]", "Y2": "8 S (7 at 2.69 to 2.92 and 1 at 3.67 Å), 1 Al at 3.29 Å and 1 Si at 3.57 Å [1 more S at 4.00 Å]", "Al1": "4 S (1 at 2.21 and 3 at 2.24 Å) [AlS₄ tetrahedron, angles 104 to 114°]", "Al2": "6 S (3 at 2.42 and 3 at 2.47 Å) [AlS₆ octahedron]", "Si": "4 S (1 at 2.12 and 3 at 2.13 Å) [SiS₄ tetrahedron, angles 105 to 114°]", "S1 and S5": "1 Al at 2.21 to 2.24 Å and 3 Y at 2.76 to 2.92 Å", "S2 and S6": "1 Si at 2.12 to 2.13 Å and 3 Y at 2.80 to 3.06 Å", "S3 and S4": "1 Al at 2.42 to 2.47 Å and 4 Y (3 at 2.69 to 2.92 and 1 at 3.38 to 3.67 Å)"}, "lowest_mixture_of_other_formulas": [{"formula": "Y9AlSi3S21", "space_group": "R3", "share_of_atoms": 0.493, "formation_energy_eV_per_atom": -1.9, "structure_is_by_analogy": true}, {"formula": "Y3AlS6", "space_group": "Cmc2_1", "share_of_atoms": 0.362, "formation_energy_eV_per_atom": -2.131, "structure_is_by_analogy": true}, {"formula": "Y3Al5S12", "space_group": "Ia-3d", "share_of_atoms": 0.145, "formation_energy_eV_per_atom": -1.693, "structure_is_from": "Alexandria"}], "energy_above_that_mixture_meV_per_atom": 5}, "measured": ["Measured on Al0.50Y3(Si0.50Al0.50)S7 (alloy, hexagonal, P63): density 3.712 g/cm³ (single crystal, calculated from X-ray cell)."], "notes_on_the_results": {"notes": ["Through its 8 S, Y1 shares faces with 2 Y and 1 Al, edges with 4 Y and 1 Al, and corners with 6 Y, 2 Al and 1 Si. Through its 8 S, Y2 shares faces with 2 Y and 1 Al, edges with 4 Y and 1 Si, and corners with 6 Y, 2 Al and 1 Si. Through its 4 S, Al1 shares edges with 3 Y, and corners with 6 Y. Through its 6 S, Al2 shares faces with 6 Y, and corners with 6 Y. Through its 4 S, Si shares edges with 3 Y, and corners with 6 Y.", "The formation energy is relative to hcp Y (ferromagnetic in r²SCAN, unlike the real metal; the moments lower that metal by about 40 meV per Y atom), fcc Al, diamond Si and orthorhombic S₈.", "No moments survive from a start with parallel spins.", "The band gap is indirect, from Γ to a point near k = (0.29, 0.33, 0.41). The least direct gap lies at a point near k = (0.67, −0.33, 0.03). Here k is in the reciprocal axes of the conventional cell."]}, "run_times": {"relaxation_and_ground_state": ["The learned potential PET-MAD, first guess at the structure, which DFT may not use (23 atoms): 12 s on 4 vCPUs (Intel Xeon).", "r²SCAN single point (23 atoms, 24 k-points, spin-polarised): 35 s on 4 vCPUs (AMD EPYC).", "r²SCAN single point (23 atoms, 112 k-points): 16 s on 16 vCPUs (AMD EPYC).", "r²SCAN relaxation (23 atoms, 24 k-points, 8 steps): 15 s on 16 vCPUs (AMD EPYC).", "r²SCAN single point with band energies, 4 runs (23 atoms, 24 k-points): from 13 s (bands at 14 k-points) to 20 s (bands at 42 k-points) on 16 vCPUs (AMD EPYC), summing to 65 s.", "r²SCAN single point with band energies (23 atoms, 24 k-points, bands at 7 k-points): 24 s on 4 vCPUs (AMD EPYC).", "Together these used 30 vCPU-minutes."]}}